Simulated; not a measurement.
{"formula": "SrCa2BN3", "space_group": "P4/mmm", "property": "lattice thermal conductivity", "of": {"temperature_K": 300}, "method": {"name": "the phonons' Boltzmann equation by relaxation times, with three-phonon and isotope scattering, and wave-like tunnelling between branches, on forces from r²SCAN", "program": "The DFT code and phono3py 4.13, with our own scripts for the force constants", "known_error": "In our tests near 300 K, some in PBEsol, crystals that were too anharmonic for this method or had imaginary modes came out at 0.3 to 4 times the measured value."}, "notes": ["Sr and Ca are ordered here on sites with like surroundings, over which a real sample may mix them at random. The conductivity is the ordered model's. Scattering by disorder is left out, so the disordered alloy's may be several times lower, above all where it mixes unlike masses.", "An element's sites are numbered in the order in which the structure lists them.", "Wavevectors q are in the reciprocal axes of the conventional cell."], "caution": "Some of these results are doubtful; see the notes after them.", "structure": {"cell": {"a": 3.679, "c": 8.175}, "sites": [["Sr", "1a", 0, 0, 0], ["Ca", "2h", 0.5, 0.5, 0.2771], ["B", "1b", 0, 0, 0.5], ["N", "1c", 0.5, 0.5, 0], ["N", "2g", 0, 0, 0.3351]], "relaxed_in": "r²SCAN", "starting_structure": "a calculated one, made by putting other elements into a structure from the Materials Project or the Crystallography Open Database and relaxing it with the learned potential PET-OMat"}, "values": {"conductivity_W_per_m_K": null}, "ground_state": {"method": "r²SCAN", "program": "dft", "energy_above_hull_meV_per_atom": 44, "magnetic_order": "none"}, "notes_on_the_results": {"notes": ["The conductivity isn't settled, since the fitted force constants give imaginary phonons, among them one of 7i cm⁻¹ at q = (0, 0, 1/4) (in the Brillouin zone of P4/mmm), moving the atoms mostly perpendicular to c, with 40% of its kinetic energy on Sr, 36% on Ca and 21% on N (15% on N2), which may be the fit's error or a real instability.", "With the imaginary modes simply left out, phono3py gives 7.0 W/(m K) at 300 K, as a mean over directions, with principal values from 3.4 to 8.8. That is by relaxation times and tunnelling, and without four-phonon scattering. It may be far off, and counts as no value. In our test in DFT, five real crystals with modes of up to 110i cm⁻¹ came out at 0.3 to 1.9 times their measured conductivities.", "Its harmonic spectrum, by frozen waves, leaves it unsettled whether any mode is imaginary. The lowest came out at 3i cm⁻¹ at Z.", "The remaining notes are on the crystal's structure and ground state.", "In r²SCAN, a gap as narrow as this crystal's is often half the real one, or less."]}, "run_times": {"this_property": ["Drawing of randomly displaced supercells: 1 s on 4 vCPUs (AMD EPYC).", "r²SCAN single point, 102 runs: from 5 s (21 atoms, 45 k-points) to 29 s (35 atoms, 100 k-points) on 16 vCPUs (AMD EPYC), summing to 21 min.", "r²SCAN DFPT permittivity and Born charges with their ground state (7 atoms, 384 k-points, 1,372-point k-mesh for the density and further k-points of its own for the field's response): 21 s on 16 vCPUs (AMD EPYC).", "phono3py, harmonic phonons, after a fit of force constants to given forces (7 atoms, 1,575 q-points): 6 s on 16 vCPUs (AMD EPYC).", "phono3py, phonon Boltzmann transport by relaxation times with three-phonon scattering, after a fit of force constants to given forces (7 atoms, 1,575 q-points): 49 s on 16 vCPUs (AMD EPYC).", "Together these used 5.9 vCPU-hours."]}}